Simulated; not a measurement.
{"formula": "Fe3O2F4", "space_group": "C2", "property": "magnetic ordering temperature, exchange couplings and magnons", "method": {"name": "r²SCAN+U (U = 2.5 eV on Fe) fit to collinear orders' energies, with a classical Monte Carlo", "program": "The DFT code and UppASD 6.0.2", "known_error": "On oxides and fluorides with a U it was mostly too low, and came within a quarter of the measured ordering temperature for 7 of 9 in our first test but only 1 of 11 in a second, where it gave 0.1 to 2 times the measured one, and it was far too high for a ferromagnetic iodide."}, "notes": ["These values belong to the calculated collinear order, which may well not be the real one, and another order would have others.", "The couplings are from the energies of collinear orders, with the relaxed crystal held. 23 runs were made, in cells of up to 36 atoms. The k-meshes have 48 to 100 points.", "The Curie–Weiss temperature is much rougher than an ordering temperature, and can have the wrong sign where couplings compete.", "A coupling's neighbours are the number of such pairs that an atom of its first site has, on average.", "With a U the couplings and magnons may still be too strong. Classical spins order too low, which can hide that in the temperature.", "An element's sites are numbered as they come in the structure.", "The remaining notes are on the crystal's structure and ground state.", "In our tests on five chlorides and bromides, the gap in r²SCAN with a U was up to 1.5 eV too narrow. We have tested no fluoride, whose gap may be several eV too narrow.", "r²SCAN+U can choose the wrong magnetic order, or give one to a crystal that really has none."], "caution": "Some of these results are doubtful; see the notes after them.", "structure": {"cell": {"a": 9.219, "b": 6.452, "c": 7.547, "beta": 114.46}, "sites": [["Fe", "2a", 0, 0, 0], ["Fe", "2b", 0, 0.0087, 0.5], ["Fe", "4c", 0.1554, 0.5023, 0.1595], ["Fe", "4c", 0.168, 0.4661, 0.6676], ["O", "2a", 0, 0.2938, 0], ["O", "2a", 0, 0.7016, 0], ["O", "4c", 0.1706, 0.172, 0.6661], ["F", "4c", 0.0686, 0.487, 0.3612], ["F", "4c", 0.0893, 0.9858, 0.2956], ["F", "4c", 0.1655, 0.7796, 0.6622], ["F", "4c", 0.2271, 0.9913, 0.0222]], "relaxed_in": "r²SCAN+U (U = 2.5 eV on Fe)", "starting_structure": "a calculated one from the Materials Project"}, "values": {"curie_temperature_K": null, "mean_field_temperature_K": null, "curie_weiss_temperature_K": -682, "model_keeps_the_order": null, "magnon_bandwidth_meV": null, "mean_spins_with_what_they_induce_μB": {"Fe1": 5.0, "Fe2": 5.0, "Fe3": 5.0, "Fe4": 4.0}, "chief_couplings": [{"pair": "Fe1–Fe4", "distance_Å": 3.06, "neighbours": 2, "spins": "parallel", "J_meV": 12.1}, {"pair": "Fe4–Fe4", "distance_Å": 3.08, "neighbours": 1, "spins": "parallel", "J_meV": -6.1}, {"pair": "Fe2–Fe3", "distance_Å": 3.15, "neighbours": 2, "spins": "parallel", "J_meV": -40.2}, {"pair": "Fe2–Fe4", "distance_Å": 3.33, "neighbours": 2, "spins": "opposed", "J_meV": -50.2}, {"pair": "Fe2–Fe4", "distance_Å": 3.77, "neighbours": 2, "spins": "opposed", "J_meV": -3.6}, {"pair": "Fe2–Fe4", "distance_Å": 3.83, "neighbours": 2, "spins": "opposed", "J_meV": -5.8}, {"pair": "Fe3–Fe4", "distance_Å": 3.4, "neighbours": 1, "spins": "opposed", "J_meV": -34.4}, {"pair": "Fe3–Fe4", "distance_Å": 3.72, "neighbours": 1, "spins": "opposed", "J_meV": -7.2}, {"pair": "Fe3–Fe4", "distance_Å": 3.77, "neighbours": 1, "spins": "opposed", "J_meV": -8.6}, {"pair": "Fe3–Fe4", "distance_Å": 3.82, "neighbours": 1, "spins": "opposed", "J_meV": -4.1}, {"pair": "Fe1–Fe3", "distance_Å": 3.52, "neighbours": 2, "spins": "opposed", "J_meV": -42.9}, {"pair": "Fe1–Fe3", "distance_Å": 3.55, "neighbours": 2, "spins": "opposed", "J_meV": -42.5}, {"pair": "Fe1–Fe3", "distance_Å": 3.84, "neighbours": 2, "spins": "opposed", "J_meV": -12.0}, {"pair": "Fe1–Fe2", "distance_Å": 3.77, "neighbours": 2, "spins": "opposed", "J_meV": -11.7}]}, "ground_state": {"method": "r²SCAN+U", "program": "dft", "energy_above_hull_meV_per_atom": 36, "magnetic_order": "ferrimagnetic"}, "notes_on_the_results": {"notes": ["They are fitted to E = −Σ J e·e over pairs of unit vectors, so a positive J favours parallel spins. There are 16 couplings, out to 3.8 Å, which take in those of longer bonds. Of the couplings, 2 are too small to tell from none, and taken as none. The fit misses the energies by 1.3 meV per spin, where those energies span 150 meV per spin.", "All of one atom's couplings add up to: Fe1 +242, Fe2 +62.2, Fe3 +111, Fe4 +120 meV. In such a sum each counts as positive where it favours this order. In the model, parallel spins lie 149 meV per spin above this order, with the structure held.", "Cooled in UppASD, the model ends in a spiral or canted state, 1.6 meV per spin below this order. That gain is 2.5% of the cooled state's energy. In that state the Fe2–Fe3 pairs at 3.15 Å that are parallel in this order have a mean cosine of −0.05, and the Fe2–Fe4 pairs at 3.33 Å that are opposed in this order have a mean cosine of −0.69. The gain is under twice what the fit misses its own energies by, so it doesn't show which state is really lower.", "In a classical Monte Carlo (UppASD) the cooled state orders at 202 K, against 600 K in mean field. Since that state isn't the collinear order that was calculated, neither of its temperatures is given as a value. In a ferrimagnet the Curie–Weiss temperature describes only the susceptibility far above the transition, and says little about the transition itself.", "With the same couplings, quantum spins that all had one S would have mean-field and Curie–Weiss temperatures (S + 1)/S times as large as these classical ones. But the model's moments differ in size, and if the real spins do too, no such factor holds."]}, "run_times": {"this_property": ["r²SCAN+U single point, 23 runs (spin-polarised): from 11 s (18 atoms, 100 k-points) to 2.4 min (36 atoms, 60 k-points) on 16 vCPUs, summing to 17 min.", "UppASD, classical Heisenberg Monte Carlo temperature scan with the model's ground state (6 spins and 27 couplings per cell, supercells of some thousands of spins): 39 s on 16 vCPUs (AMD EPYC).", "Together these used 4.8 vCPU-hours."]}}